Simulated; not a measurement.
{"formula": "La5Ge2Sb", "space_group": "I4/mcm", "property": "Bader charges", "method": {"name": "r²SCAN, with Bader's analysis of the density", "program": "our DFT code", "known_error": "In our tests on over 100 crystals, our DFT code's and VASP's mean charges of an element differed by 0.01 e in the median, and by about 0.3 e at most, in perchlorates, where our DFT code's match a calculation with all the electrons."}, "notes": ["Sites are numbered by element in the order of the structure's list, and are given only where an element's atoms differ by 0.05 e or more.", "A Bader charge is not an oxidation state: in a salt it's usually smaller, and in an alloy it also counts how the atoms share the space.", "Our own script averages the atoms' charges, and gives any maximum of the density on a bond between two like atoms of a non-metal or metalloid to those atoms.", "Electrons between the atoms, as in an electride, count as an atom's unless the density has a maximum there.", "The values leave out spin–orbit coupling.", "The remaining notes are on the crystal's structure and ground state.", "r²SCAN can give a metal moments that are too large, or that the real one lacks, and can choose the wrong order."], "values": {"mean_charges_e": {"La": 1.11, "Ge": -1.83, "Sb": -1.89}, "charges_of_unlike_sites_e": {"La1": 1.18, "La2": 1.09}, "mean_basin_volumes_Å3": {"La": 27.8, "Ge": 32.9, "Sb": 44.9}}, "structure": {"cell": {"a": 8.345, "c": 14.344}, "sites": [["La", "4c", 0, 0, 0], ["La", "16l", 0.1561, 0.6561, 0.1412], ["Ge", "8h", 0.3512, 0.8512, 0], ["Sb", "4a", 0, 0, 0.25]], "relaxed_in": "r²SCAN", "starting_structure": "a calculated one from the Alexandria database"}, "ground_state": {"method": "r²SCAN", "program": "our DFT code", "energy_above_hull_meV_per_atom": 25, "magnetic_order": "ferromagnetic"}, "run_times": {"this_property": ["Our DFT code, r²SCAN single point with Bader charges (16 atoms, 200 k-points, spin-polarised): 65 s on 16 vCPUs (AMD EPYC)."]}}